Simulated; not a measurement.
{"formula": "K2B4O5(OH)4·H2O", "space_group": "P-1", "property": "relaxed structure and formation energy", "method": {"name": "r²SCAN", "program": "dft", "known_error": "On oxides and halides in our tests, it missed measured formation enthalpies by 0.07 eV per atom and volumes by 1% on average. Its competing phases and elements may have used any of our builds. Put on one zero, their energies agreed within 0.13 meV per atom in nine of ten, but about one magnetic run in fifty ended in another state."}, "notes": ["The hull is built from a list of measured and predicted phases of these elements, in the same method. Most of those were relaxed by a learned potential and then loosely by DFT, which in a few left the potential's cell as it was.", "The formation energy leaves out zero-point energy, which matters with so much hydrogen.", "A label such as K1 counts that element's sites, in the structure's order.", "The formation energy is relative to bcc K, H₂ molecules, α-rhombohedral B and O₂ molecules.", "Our list of phases has no other structure of this formula, so none was compared.", "The gap in r²SCAN is typically 20 to 30% too narrow, by our tests."], "values": {"formation_energy_eV_per_atom": -1.961, "energy_above_hull_meV_per_atom": 0, "cohesive_energy_eV_per_atom": 5.09, "band_gap_eV": 5.92, "gap_is_direct": false, "least_direct_gap_eV": 5.97, "density_g_per_cm3": 2.14, "volume_Å3_per_atom": 10.15, "magnetic_order": "none", "dimensions_of_bonding": 3, "is_polar": false, "nearest_neighbours_Å": {"H–O": 0.97, "B–O": 1.36, "K–O": 2.74}, "neighbours": {"K1 and K2": "9 O at 2.74 to 3.34 Å [more O from 3.69 Å]", "H1, H2, H3, H4 and H5": "1 O at 0.97 to 0.99 Å, facing 1 O at 1.77 to 1.89 Å (O–H···O 152 to 176°)", "H6": "1 O at 0.99 Å, facing 1 O at 1.67 Å (O–H···O 174°)", "B1 and B3": "3 O at 1.36 to 1.39 Å", "B2 and B4": "4 O at 1.44 to 1.51 Å", "O1": "1 H at 0.97 Å, 1 B at 1.39 Å and 2 K at 2.79 and 3.29 Å", "O2 and O3": "2 B at 1.36 to 1.51 Å (118 to 119° apart) and 2 K at 2.74 to 2.90 Å", "O4": "1 H at 0.98 Å, 1 B at 1.44 Å and 3 K (1 at 2.76, 1 at 2.81 and 1 at 3.34 Å)", "O5 and O7": "1 H at 0.98 to 0.99 Å, 1 B at 1.38 to 1.45 Å and 2 K at 2.83 to 3.01 Å", "O6 and O8": "2 B at 1.36 to 1.50 Å (119° apart) and 1 K at 2.84 to 2.96 Å", "O9": "2 B at 1.45 and 1.48 Å (111° apart) and 1 K at 3.20 Å", "O10": "2 H at 0.97 and 0.99 Å (108° apart) and 2 K at 2.78 and 3.06 Å (K–O–K 86°)"}, "shortest_distances_of_other_pairs_Å": {"K–B": 3.3, "K–K": 3.82}, "lowest_mixture_of_other_formulas": [{"formula": "K2B4O5(OH)4·2H2O", "space_group": "P2_12_12_1", "share_of_atoms": 0.568, "formation_energy_eV_per_atom": -1.852, "structure_is_from": "the Materials Project"}, {"formula": "K2B4O5(OH)4", "space_group": "Pbcn", "share_of_atoms": 0.432, "formation_energy_eV_per_atom": -2.104}], "energy_above_that_mixture_meV_per_atom": -1}, "measured": ["Measured at an unlisted temperature: a = 7.169 Å, b = 7.846 Å, c = 8.974 Å, α = 68.58°, β = 88.34° and γ = 74.86° (Shi et al., New Journal of Chemistry, 2019; COD 7058577). The relaxed volume is 1.2% smaller. In the measured cell, the relaxed fractional coordinates put every atom but H within 0.07 Å of its measured place, and every H within 0.30 Å. A measured place of H is often rough, above all where it was found with X-rays, which hardly see H and put it too near the atom that it is bonded to.", "Measured: volume 10.28 Å³/atom (diffraction).", "Measured: volume 10.28 Å³/atom (296 K, diffraction)."], "structure": {"cell": {"a": 7.136, "b": 7.817, "c": 8.952, "alpha": 68.41, "beta": 87.21, "gamma": 74.48}, "sites": [["K", "2i", 0.0923, 0.1206, 0.2012], ["K", "2i", 0.2058, 0.5947, 0.1979], ["H", "2i", 0.0989, 0.7661, 0.505], ["H", "2i", 0.3502, 0.6601, 0.8337], ["H", "2i", 0.3676, 0.9196, 0.0624], ["H", "2i", 0.3662, 0.6426, 0.5208], ["H", "2i", 0.4415, 0.2219, 0.3579], ["H", "2i", 0.4933, 0.1082, 0.2395], ["B", "2i", 0.1528, 0.2332, 0.5693], ["B", "2i", 0.2616, 0.1152, 0.8528], ["B", "2i", 0.2917, 0.4335, 0.8254], ["B", "2i", 0.4625, 0.2655, 0.6496], ["O", "2i", 0.0202, 0.2624, 0.4482], ["O", "2i", 0.1171, 0.1437, 0.7257], ["O", "2i", 0.2047, 0.2902, 0.8969], ["O", "2i", 0.2561, 0.9469, 0.9896], ["O", "2i", 0.2586, 0.582, 0.8804], ["O", "2i", 0.3137, 0.2974, 0.5229], ["O", "2i", 0.3475, 0.7518, 0.4183], ["O", "2i", 0.4123, 0.4344, 0.7007], ["O", "2i", 0.4577, 0.0978, 0.7891], ["O", "2i", 0.4556, 0.2373, 0.2453]], "relaxed_in": "r²SCAN", "before_relaxation": {"source": "a measured one from the Crystallography Open Database", "space_group": "P-1", "cell": {"a": 7.169, "b": 7.846, "c": 8.974, "alpha": 68.58, "beta": 88.34, "gamma": 74.86}, "sites": [["K", "2i", 0.0927, 0.1178, 0.1995], ["K", "2i", 0.2068, 0.5901, 0.1999], ["H", "2i", 0.071, 0.754, 0.512], ["H", "2i", 0.327, 0.646, 0.844], ["H", "2i", 0.347, 0.919, 0.044], ["H", "2i", 0.391, 0.664, 0.499], ["H", "2i", 0.458, 0.215, 0.348], ["H", "2i", 0.486, 0.121, 0.246], ["B", "2i", 0.1485, 0.2378, 0.5679], ["B", "2i", 0.258, 0.1168, 0.8513], ["B", "2i", 0.2905, 0.4305, 0.828], ["B", "2i", 0.4565, 0.2672, 0.6529], ["O", "2i", 0.0189, 0.2654, 0.4439], ["O", "2i", 0.112, 0.1477, 0.7221], ["O", "2i", 0.2026, 0.2895, 0.8963], ["O", "2i", 0.2509, 0.9483, 0.9855], ["O", "2i", 0.2571, 0.5775, 0.8844], ["O", "2i", 0.3059, 0.303, 0.5243], ["O", "2i", 0.3544, 0.7522, 0.4127], ["O", "2i", 0.4101, 0.4334, 0.7053], ["O", "2i", 0.452, 0.0996, 0.7895], ["O", "2i", 0.4579, 0.2334, 0.2489]]}}, "notes_on_the_results": {"notes": ["DFT reaches this structure both by itself and after a learned potential has taken the relaxation's first steps. No distortion of lower symmetry was looked for, except any that an order of spins or orbitals brings, so the crystal may be unstable against one.", "Through their 3 O, B1 and B3 each share corners with 2 B (B–O–B 118 to 119°). Through their 4 O, B2 and B4 each share corners with 3 B (B–O–B 111 to 119°). That count leaves out K.", "The relaxed crystal is itself among the listed phases, and the Materials Project or the COD lists a sample in its space group.", "No moments survive from a start with parallel spins.", "The band gap is indirect, from the zone-boundary point k = (0.5, 0, 0) to Γ. The least direct gap lies at Γ. Here k is in the reciprocal axes of the conventional cell."]}, "run_times": {"relaxation_and_ground_state": ["The learned potential PET-MAD, first guess at the structure, which DFT may not use (44 atoms): 33 s on 4 vCPUs (AMD EPYC).", "r²SCAN single point, 3 runs (44 atoms): from 13 s (24 k-points, spin-polarised) to 18 s (96 k-points) on 16 vCPUs (AMD EPYC), summing to 44 s.", "r²SCAN relaxation, 2 runs (44 atoms): 15 s (18 k-points, 8 steps) and 16 s (24 k-points, 7 steps) on 16 vCPUs (AMD EPYC).", "r²SCAN single point with band energies, 2 runs (44 atoms, 24 k-points): 15 s (bands at 29 k-points) and 21 s (bands at 107 k-points) on 16 vCPUs (AMD EPYC).", "Together these used 32 vCPU-minutes."]}}